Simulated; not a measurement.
{"formula": "WMo5Al2", "space_group": "P-4m2", "property": "relaxed structure and formation energy", "method": {"name": "r²SCAN", "program": "dft", "known_error": "On alloys and other crystals with few anions or none in our tests, it missed measured formation enthalpies by 0.05 eV per atom and volumes by 1.5% on average. Its competing phases and elements may have used any of our builds. Put on one zero, their energies agreed within 0.13 meV per atom in nine of ten, but about one magnetic run in fifty ended in another state."}, "notes": ["A learned potential took the relaxation's first steps, and DFT finished it. No distortion of lower symmetry was looked for, except any that an order of spins or orbitals brings, so the crystal may be unstable against one.", "The values with spin–orbit coupling rest on a further run, with no atom moved. All the others leave it out.", "The hull is built from a list of measured and predicted phases of these elements, in the same method. Most of those were relaxed by a learned potential and then loosely by DFT, which in a few left the potential's cell as it was.", "In our tests the cohesive energies of 22 transition metals missed by 0.4 eV per atom on average, and a compound carries its elements' errors in proportion.", "The states at the Fermi level are averaged over about 0.1 eV.", "A label such as Mo1 counts that element's sites, in the structure's order.", "The formation energy is relative to bcc W, bcc Mo and fcc Al.", "Our list of phases has no other structure of this formula, so none was compared."], "structure": {"cell": {"a": 4.939, "c": 4.973}, "sites": [["W", "1a", 0, 0, 0], ["Mo", "1d", 0, 0, 0.5], ["Mo", "4k", 0.2497, 0.5, 0.2484], ["Al", "2g", 0, 0.5, 0.7483]], "relaxed_in": "r²SCAN", "before_relaxation": {"source": "a calculated one from the Open Quantum Materials Database", "space_group": "P-4m2", "cell": {"a": 4.969, "c": 5.002}, "sites": [["W", "1a", 0, 0, 0], ["Mo", "1d", 0, 0, 0.5], ["Mo", "4k", 0.2499, 0.5, 0.2493], ["Al", "2g", 0, 0.5, 0.7496]]}}, "values": {"formation_energy_eV_per_atom": -0.227, "energy_above_hull_meV_per_atom": 5, "cohesive_energy_eV_per_atom": 5.64, "band_gap_eV": 0.0, "states_at_fermi_level_per_eV_per_atom": 0.44, "unenhanced_sommerfeld_coefficient_mJ_per_K2_per_mol_of_atoms": 1.04, "density_g_per_cm3": 9.82, "volume_Å3_per_atom": 15.16, "magnetic_order": "none", "formation_energy_with_spin_orbit_eV_per_atom": -0.222, "band_gap_with_spin_orbit_eV": 0.0, "states_at_fermi_level_with_spin_orbit_per_eV_per_atom": 0.44, "dimensions_of_bonding": 3, "is_polar": false, "nearest_neighbours_Å": {"Mo–Mo": 2.47, "W–Mo": 2.49, "Mo–Al": 2.76}, "neighbours": {"W": "10 Mo (2 at 2.49 and 8 at 3.02 Å) and 4 Al at 2.77 Å", "Mo1": "2 W at 2.49 Å (180° apart), 4 Al at 2.76 Å and 8 Mo at 3.03 Å", "Mo2": "8 Mo (2 at 2.47, 4 at 3.03 and 2 at 3.05 Å), 4 Al (2 at 2.76 and 2 at 2.78 Å) and 2 W at 3.02 Å", "Al": "10 Mo (6 at 2.76 and 4 at 2.78 Å) and 2 W at 2.77 Å [icosahedron]"}, "lowest_mixture_of_other_formulas": [{"formula": "Mo3Al", "space_group": "Pm-3n", "share_of_atoms": 0.809, "formation_energy_eV_per_atom": -0.257, "structure_is_from": "the Materials Project"}, {"formula": "W", "share_of_atoms": 0.125}, {"formula": "Mo3Al8", "space_group": "C2/m", "share_of_atoms": 0.066, "formation_energy_eV_per_atom": -0.372, "structure_is_from": "the Materials Project"}], "energy_above_that_mixture_meV_per_atom": 5}, "notes_on_the_results": {"notes": ["The relaxed crystal is itself among the listed phases, one from OQMD.", "No lower state came from starting with parallel spins."]}, "run_times": {"relaxation_and_ground_state": ["The learned potential PET-MAD, first guess at the structure, which DFT may not use (8 atoms): 18 s on 4 vCPUs (AMD EPYC).", "r²SCAN single point, 5 runs (8 atoms): from 5 s (250 k-points, light settings) to 17 s (5×5×5 k-mesh, spin-polarised) on 4 vCPUs, summing to 46 s.", "r²SCAN relaxation (8 atoms, 320 k-points, 5 steps): 11 s on 4 vCPUs (AMD EPYC).", "r²SCAN relaxation (8 atoms, 686 k-points, 5 steps): 8 s on 16 vCPUs (AMD EPYC).", "r²SCAN single point with band energies (8 atoms, 360 k-points, bands at 186 k-points): 30 s on 4 vCPUs (Intel Xeon).", "r²SCAN single point with density of states (8 atoms, 216 k-points, 1,728-point k-mesh for the density of states): 12 s on 4 vCPUs (AMD EPYC).", "r²SCAN+SOC single point with density of states (8 atoms, 216 k-points, 1,728-point k-mesh for the density of states): 37 s on 16 vCPUs (Intel Xeon).", "Together these used 20 vCPU-minutes."]}}